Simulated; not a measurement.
{"formula": "Rb4SiTe4", "space_group": "P4_2/nmc", "property": "orbital make-up of the electronic states", "method": {"name": "r²SCAN+rVV10, with Löwdin's projections of the states", "program": "our DFT code", "known_error": "In our tests on 61 crystals, our DFT code and VASP agreed within 0.05 eV on a centre and 1 point on a share nine times in ten, but another choice of orbitals often changes a share by 10 to 60% of itself, and typically moves a centre by 0.1 eV, or by 0.3 for an early metal's d and 0.7 for a metal's p."}, "notes": ["Our DFT code projects the states on free atoms' orbitals, made orthogonal by Löwdin's method, and our own script averages over energy, so counts and shares are approximate.", "A shell's centre is the mean energy of the middle 80% of its filled states, over all its element's atoms, and its marks are the means around their 10% and 90% points. Its count includes its share of the bonds, so a formally empty shell has one too.", "Energies are from the valence-band top, and states are counted down to −17 eV. A shell may have gaps between its marks, so its centre is a mean and needn't be a level. Weight in a distant band can pull a mark far out, and the centre too.", "The shares of the highest filled and the lowest empty state are means over any states that are degenerate with them. Those within 0.3 eV can differ, since a flatter band nearby can outweigh that state.", "These states are calculated without spin–orbit coupling, which would split Rb 4p and Te 5p.", "The remaining notes are on the crystal's structure and ground state.", "The gap in r²SCAN+rVV10 is typically 20 to 30% too narrow, by our tests.", "With spin–orbit coupling a gap in r²SCAN+rVV10 is usually too narrow, so it needn't be nearer the real one than the gap without."], "caution": "Some of these results are doubtful; see the notes after them.", "values": {"filled_shells": {"Rb 4p": {"electrons_per_atom": 6.0, "centre_eV": -10.89, "lower_mark_eV": -11.1, "upper_mark_eV": -10.6}, "Si 3p": {"electrons_per_atom": 2.5, "centre_eV": null, "lower_mark_eV": null, "upper_mark_eV": -2.8}, "Te 5s": {"electrons_per_atom": 1.8, "centre_eV": -9.81, "lower_mark_eV": -11.4, "upper_mark_eV": -6.8}, "Te 5p": {"electrons_per_atom": 4.9, "centre_eV": -1.08, "lower_mark_eV": -3.4, "upper_mark_eV": -0.1}}, "shares_within_0.3_eV_of_the_valence_band_top_percent": {"Te 5p": 96, "the rest": 3}, "shares_within_0.3_eV_of_the_conduction_band_bottom_percent": {"Te 5p": 39, "Te 5s": 3, "Si 3p": 2, "the rest": 56}, "shares_of_the_highest_filled_state_percent": {"Te 5p": 97, "the rest": 3}, "shares_of_the_lowest_empty_state_percent": {"Te 5p": 34, "Si 3p": 4, "Te 5s": 2, "the rest": 61}}, "structure": {"origin_choice": 2, "cell": {"a": 10.085, "c": 7.509}, "sites": [["Rb", "8g", 0.25, 0.0218, 0.5808], ["Si", "2a", 0.75, 0.25, 0.75], ["Te", "8g", 0.25, 0.5394, 0.0667]], "relaxed_in": "r²SCAN+rVV10", "starting_structure": "a calculated one from the Alexandria database"}, "ground_state": {"method": "r²SCAN+rVV10", "program": "our DFT code", "energy_above_hull_meV_per_atom": 19, "magnetic_order": "none"}, "notes_on_the_results": {"notes": ["Part of Si 3p lies far down, among the s bands, which pull its lower mark down to −10.0 eV, and can pull its centre too, which comes out at −4.41 eV, so neither is given as a value.", "The highest energy at which Rb 4p holds most of the states is −10.44 eV, and the next band begins 0.50 eV above that.", "The rest of the states lies in shells that aren't named, such as most elements' outer s, or in no orbital, as between the atoms. At the conduction-band bottom it is so large that the named shells are a poor description. Most metals' empty p shells aren't projected on, so their neighbours' counts and shares take in part of that weight.", "The remaining notes are on the crystal's structure and ground state.", "The crystal lies 19 meV per atom above another structure of this formula, one built by analogy with a form of Cs₄SiTe₄, in space group P-43n."]}, "run_times": {"this_property": ["Our DFT code, r²SCAN+rVV10 single point with density of states (18 atoms, 36 k-points, 288-point k-mesh for the density of states): 67 s on 16 vCPUs (Intel Xeon)."]}}